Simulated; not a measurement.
{"formula": "LaMg15", "space_group": "P-6m2", "property": "Bader charges", "method": {"name": "r²SCAN, with Bader's analysis of the density", "program": "our DFT code", "known_error": "In our tests on over 100 crystals, our DFT code's and VASP's mean charges of an element differed by 0.01 e in the median, and by about 0.3 e at most, in perchlorates, where our DFT code's match a calculation with all the electrons."}, "notes": ["Sites are numbered by element in the order of the structure's list, and are given only where an element's atoms differ by 0.05 e or more.", "A Bader charge is not an oxidation state: in a salt it's usually smaller, and in an alloy it also counts how the atoms share the space.", "Our own script averages the atoms' charges, and gives any maximum of the density on a bond between two like atoms of a non-metal or metalloid to those atoms.", "Electrons between the atoms, as in an electride, count as an atom's unless the density has a maximum there."], "values": {"mean_charges_e": {"La": -1.89, "Mg": 0.13}, "charges_of_unlike_sites_e": {"Mg1": -0.21, "Mg2": 0.49, "Mg3": 0.39, "Mg4": -0.15, "Mg5": 0.07}, "mean_basin_volumes_Å3": {"La": 52.9, "Mg": 22.2}}, "structure": {"cell": {"a": 6.563, "c": 10.353}, "sites": [["La", "1a", 0, 0, 0], ["Mg", "1b", 0, 0, 0.5], ["Mg", "2h", "1/3", "2/3", 0.2372], ["Mg", "3j", 0.5085, 0.4915, 0], ["Mg", "3k", 0.4974, 0.5026, 0.5], ["Mg", "6n", 0.8313, 0.1687, 0.2584]], "relaxed_in": "r²SCAN", "starting_structure": "a calculated one from the Alexandria database"}, "ground_state": {"method": "r²SCAN", "program": "our DFT code", "energy_above_hull_meV_per_atom": 77, "magnetic_order": "none"}, "run_times": {"this_property": ["Our DFT code, r²SCAN single point with Bader charges (16 atoms, 700 k-points): 34 s on 16 vCPUs (AMD EPYC)."]}}